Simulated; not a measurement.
{"material": "amorphous Nb₂Si₂O₉ on 4H-SiC", "family": "amorphous insulators on GaN and silicon carbide", "design": {"channel": "4H-SiC", "host": "Nb", "guest": "Si", "share": 0.5, "nitrogen": 0}, "what": "one periodic stack of amorphous Nb₂Si₂O₉ and 4H-SiC(0001), with two interfaces", "formula": "Nb16C120H24O84Si136", "method": "Quenched from the melt with the learned potential PET-MAD, and partly relaxed in r²SCAN with the channel's inner planes held. The barriers use this stack's line-up, HSE06 edges for the channel, and dielectric-dependent PBE0 edges for the vibrating glass. The channel is two mirrored halves, whose backs are capped with hydrogen and face each other across a gap.", "check_against_measurements": {"summary": "Barriers for holes were compared with 18 photoemission values from three groups, mostly of simple oxides on GaN. A change of insulator within one group's values was 0.63 eV off, against 1.03 eV for predicting no change, but among the metal oxides alone it was hardly better than predicting no change. Barriers for electrons failed the same check (1.6 eV off, no better than no change), and oxynitrides, the interface's own dipole and the other properties are unchecked.", "properties": {"barrier for holes": {"bar": "missed, with an error in a change of 0.63 eV, where 0.5 was allowed and predicting no change gives 1.03", "least_change_taken_as_resolved": "0.65 eV"}}, "failed": {"barrier for electrons": "an error in a change of 1.63 eV, against a bar of 0.50 and 1.60 for predicting no change"}}, "known_limit": "Against 12 measured cases on GaN and SiC, ten of this method's conduction edges were within about 0.8 eV, as often high as low. MgO's was about 3 eV too low, and that of an oxide of Al and Ti 1.5 eV too high. So a change in the barrier for electrons between insulators was no better than predicting none.", "caveats": ["By our own rule, a cell is partly crystallised if its cations' strongest Bragg peak is over half a perfect crystal's. Glassy ones have 0.15 to 0.4 of it, and some lie between.", "The hybrid's gaps of these glasses can miss those of real films by about 2 eV either way. Silica's is 9.9 eV against a measured 8.9 (Afanas'ev and Stesmans, 2000), and MgO's barriers on GaN are 2.3 eV for holes and 0.1 for electrons, against a measured 1.2 and 2.8 (Supardan and colleagues, 2019)."], "against_photoemission": "This very pair wasn't compared. In the check's SiO₂ on 4H-SiC, the insulator's conduction edge over the channel's valence edge is 0.13 eV above one group's measured value, and the barrier for holes is 0.88 eV above one group's measured value. This design may miss by another amount.", "quench_ps": 13.8, "partly_crystallised": false, "strongest_bragg_peak_of_the_cations": 0.23, "barriers_ev": {"electrons": 0.742, "holes": 2.811}, "r2scan_gap_at_one_k_point_ev": 2.105, "largest_force_left_ev_angstrom": 0.11, "structure_from_learned_potential": {"lattice_angstrom": [[9.228, 5.328, 0.0], [-9.228, 5.328, 0.0], [0.0, 0.0, 49.883]], "sites_fractional": [["Si", 0.0047, 0.5051, 0.5503], ["Si", 0.173, 0.8449, 0.5512], ["Si", 0.9983, 0.0084, 0.5498], ["Si", 0.1677, 0.3369, 0.5485], ["Si", 0.3297, 0.6695, 0.55], ["Si", 0.3331, 0.1711, 0.5484], ["Si", 0.4969, 0.5015, 0.5501], ["Si", 0.6672, 0.8431, 0.5511], ["Si", 0.4986, 0.0028, 0.5466], ["Si", 0.6661, 0.3344, 0.5492], ["Si", 0.8338, 0.674, 0.5516], ["Si", 0.8318, 0.1705, 0.5467], ["C", 0.1663, 0.6742, 0.5373], ["C", 0.3333, 0.0055, 0.5361], ["C", 0.1658, 0.1694, 0.5362], ["C", 0.3332, 0.5043, 0.5366], ["C", 0.4984, 0.8343, 0.5371], ["C", 0.5015, 0.3376, 0.5367], ["C", 0.6655, 0.6714, 0.539], ["C", 0.8326, 0.0037, 0.536], ["C", 0.6664, 0.1706, 0.5348], ["C", 0.8344, 0.5049, 0.5389], ["C", 0.0016, 0.8398, 0.5388], ["C", 0.0009, 0.337, 0.5368], ["Si", 0.1665, 0.6684, 0.4993], ["Si", 0.3326, 0.0005, 0.4985], ["Si", 0.1661, 0.1668, 0.4986], ["Si", 0.3335, 0.501, 0.4989], ["Si", 0.4998, 0.8328, 0.4991], ["Si", 0.5004, 0.3341, 0.4989], ["Si", 0.6662, 0.6675, 0.4999], ["Si", 0.8331, 0.0001, 0.4986], ["Si", 0.6665, 0.1674, 0.4979], ["Si", 0.8336, 0.5013, 0.4997], ["Si", 0.0004, 0.8343, 0.4998], ["Si", 0.0005, 0.3342, 0.4987], ["C", 0.1667, 0.5, 0.4864], ["C", 0.3333, 0.8333, 0.4864], ["C", 0.1667, 1.0, 0.4864], ["C", 0.3333, 0.3333, 0.4864], ["C", 0.5, 0.6667, 0.4864], ["C", 0.5, 0.1667, 0.4864], ["C", 0.6667, 0.5, 0.4864], ["C", 0.8333, 0.8333, 0.4864], ["C", 0.6667, 1.0, 0.4864], ["C", 0.8333, 0.3333, 0.4864], ["C", 0.0, 0.6667, 0.4864], ["C", 0.0, 0.1667, 0.4864], ["Si", 0.1667, 0.5, 0.4484], ["Si", 0.3333, 0.8333, 0.4484], ["Si", 0.1667, 1.0, 0.4484], ["Si", 0.3333, 0.3333, 0.4484], ["Si", 0.5, 0.6667, 0.4484], ["Si", 0.5, 0.1667, 0.4484], ["Si", 0.6667, 0.5, 0.4484], ["Si", 0.8333, 0.8333, 0.4484], ["Si", 0.6667, 1.0, 0.4484], ["Si", 0.8333, 0.3333, 0.4484], ["Si", 0.0, 0.6667, 0.4484], ["Si", 0.0, 0.1667, 0.4484], ["C", 0.1667, 0.6667, 0.4358], ["C", 0.3333, 0.0, 0.4358], ["C", 0.1667, 0.1667, 0.4358], ["C", 0.3333, 0.5, 0.4358], ["C", 0.5, 0.8333, 0.4358], ["C", 0.5, 0.3333, 0.4358], ["C", 0.6667, 0.6667, 0.4358], ["C", 0.8333, 0.0, 0.4358], ["C", 0.6667, 0.1667, 0.4358], ["C", 0.8333, 0.5, 0.4358], ["C", 0.0, 0.8333, 0.4358], ["C", 0.0, 0.3333, 0.4358], ["Si", 0.1667, 0.6667, 0.3979], ["Si", 0.3333, 0.0, 0.3979], ["Si", 0.1667, 0.1667, 0.3979], ["Si", 0.3333, 0.5, 0.3979], ["Si", 0.5, 0.8333, 0.3979], ["Si", 0.5, 0.3333, 0.3979], ["Si", 0.6667, 0.6667, 0.3979], ["Si", 0.8333, 0.0, 0.3979], ["Si", 0.6667, 0.1667, 0.3979], ["Si", 0.8333, 0.5, 0.3979], ["Si", 0.0, 0.8333, 0.3979], ["Si", 0.0, 0.3333, 0.3979], ["C", 1.0, 0.5, 0.3854], ["C", 0.1667, 0.8333, 0.3854], ["C", 0.0, 0.0, 0.3854], ["C", 0.1667, 0.3333, 0.3854], ["C", 0.3333, 0.6667, 0.3854], ["C", 0.3333, 0.1667, 0.3854], ["C", 0.5, 0.5, 0.3854], ["C", 0.6667, 0.8333, 0.3854], ["C", 0.5, 1.0, 0.3854], ["C", 0.6667, 0.3333, 0.3854], ["C", 0.8333, 0.6667, 0.3854], ["C", 0.8333, 0.1667, 0.3854], ["Si", 1.0, 0.5, 0.3475], ["Si", 0.1667, 0.8333, 0.3475], ["Si", 0.0, 0.0, 0.3475], ["Si", 0.1667, 0.3333, 0.3475], ["Si", 0.3333, 0.6667, 0.3475], ["Si", 0.3333, 0.1667, 0.3475], ["Si", 0.5, 0.5, 0.3475], ["Si", 0.6667, 0.8333, 0.3475], ["Si", 0.5, 1.0, 0.3475], ["Si", 0.6667, 0.3333, 0.3475], ["Si", 0.8333, 0.6667, 0.3475], ["Si", 0.8333, 0.1667, 0.3475], ["C", 0.1667, 0.6667, 0.3348], ["C", 0.3333, 0.0, 0.3348], ["C", 0.1667, 0.1667, 0.3348], ["C", 0.3333, 0.5, 0.3348], ["C", 0.5, 0.8333, 0.3348], ["C", 0.5, 0.3333, 0.3348], ["C", 0.6667, 0.6667, 0.3348], ["C", 0.8333, 0.0, 0.3348], ["C", 0.6667, 0.1667, 0.3348], ["C", 0.8333, 0.5, 0.3348], ["C", 0.0, 0.8333, 0.3348], ["C", 0.0, 0.3333, 0.3348], ["H", 0.1667, 0.6667, 0.3134], ["H", 0.3333, 0.0, 0.3134], ["H", 0.1667, 0.1667, 0.3134], ["H", 0.3333, 0.5, 0.3134], ["H", 0.5, 0.8333, 0.3134], ["H", 0.5, 0.3333, 0.3134], ["H", 0.6667, 0.6667, 0.3134], ["H", 0.8333, 0.0, 0.3134], ["H", 0.6667, 0.1667, 0.3134], ["H", 0.8333, 0.5, 0.3134], ["H", 0.0, 0.8333, 0.3134], ["H", 0.0, 0.3333, 0.3134], ["Si", 0.997, 0.5039, 0.9993], ["Si", 0.1753, 0.8381, 0.9999], ["Si", 0.0033, 0.0034, 0.9991], ["Si", 0.1657, 0.3316, 0.9995], ["Si", 0.33, 0.6683, 0.0003], ["Si", 0.3321, 0.167, 0.0012], ["Si", 0.4983, 0.4984, 0.0005], ["Si", 0.6604, 0.8295, 0.9988], ["Si", 0.5042, 0.0056, 0.0012], ["Si", 0.6691, 0.3313, 0.0003], ["Si", 0.8304, 0.6656, 0.0007], ["Si", 0.8278, 0.1653, 1.0], ["C", 0.1642, 0.6668, 0.0126], ["C", 0.336, 0.003, 0.0135], ["C", 0.1666, 0.1681, 0.0134], ["C", 0.3319, 0.5011, 0.0122], ["C", 0.4979, 0.8345, 0.0124], ["C", 0.5014, 0.3336, 0.0122], ["C", 0.665, 0.6667, 0.0126], ["C", 0.8313, 0.9975, 0.0111], ["C", 0.6668, 0.1678, 0.0145], ["C", 0.8323, 0.5004, 0.0129], ["C", 0.0024, 0.834, 0.0112], ["C", 0.9987, 0.3356, 0.011], ["Si", 0.1659, 0.6665, 0.0505], ["Si", 0.3337, 0.0005, 0.0509], ["Si", 0.1665, 0.1669, 0.0507], ["Si", 0.3329, 0.5, 0.0503], ["Si", 0.4999, 0.8337, 0.0504], ["Si", 0.5004, 0.3334, 0.0504], ["Si", 0.6664, 0.6669, 0.0504], ["Si", 0.8328, 0.9993, 0.0497], ["Si", 0.6666, 0.1668, 0.0512], ["Si", 0.8333, 0.4997, 0.0506], ["Si", 0.0007, 0.8337, 0.0499], ["Si", 0.9998, 0.334, 0.0498], ["C", 0.1667, 0.5, 0.063], ["C", 0.3333, 0.8333, 0.063], ["C", 0.1667, 1.0, 0.063], ["C", 0.3333, 0.3333, 0.063], ["C", 0.5, 0.6667, 0.063], ["C", 0.5, 0.1667, 0.063], ["C", 0.6667, 0.5, 0.063], ["C", 0.8333, 0.8333, 0.063], ["C", 0.6667, 1.0, 0.063], ["C", 0.8333, 0.3333, 0.063], ["C", 0.0, 0.6667, 0.063], ["C", 0.0, 0.1667, 0.063], ["Si", 0.1667, 0.5, 0.1009], ["Si", 0.3333, 0.8333, 0.1009], ["Si", 0.1667, 1.0, 0.1009], ["Si", 0.3333, 0.3333, 0.1009], ["Si", 0.5, 0.6667, 0.1009], ["Si", 0.5, 0.1667, 0.1009], ["Si", 0.6667, 0.5, 0.1009], ["Si", 0.8333, 0.8333, 0.1009], ["Si", 0.6667, 1.0, 0.1009], ["Si", 0.8333, 0.3333, 0.1009], ["Si", 0.0, 0.6667, 0.1009], ["Si", 0.0, 0.1667, 0.1009], ["C", 0.1667, 0.6667, 0.1136], ["C", 0.3333, 0.0, 0.1136], ["C", 0.1667, 0.1667, 0.1136], ["C", 0.3333, 0.5, 0.1136], ["C", 0.5, 0.8333, 0.1136], ["C", 0.5, 0.3333, 0.1136], ["C", 0.6667, 0.6667, 0.1136], ["C", 0.8333, 0.0, 0.1136], ["C", 0.6667, 0.1667, 0.1136], ["C", 0.8333, 0.5, 0.1136], ["C", 0.0, 0.8333, 0.1136], ["C", 0.0, 0.3333, 0.1136], ["Si", 0.1667, 0.6667, 0.1514], ["Si", 0.3333, 0.0, 0.1514], ["Si", 0.1667, 0.1667, 0.1514], ["Si", 0.3333, 0.5, 0.1514], ["Si", 0.5, 0.8333, 0.1514], ["Si", 0.5, 0.3333, 0.1514], ["Si", 0.6667, 0.6667, 0.1514], ["Si", 0.8333, 0.0, 0.1514], ["Si", 0.6667, 0.1667, 0.1514], ["Si", 0.8333, 0.5, 0.1514], ["Si", 0.0, 0.8333, 0.1514], ["Si", 0.0, 0.3333, 0.1514], ["C", 1.0, 0.5, 0.1639], ["C", 0.1667, 0.8333, 0.1639], ["C", 0.0, 0.0, 0.1639], ["C", 0.1667, 0.3333, 0.1639], ["C", 0.3333, 0.6667, 0.1639], ["C", 0.3333, 0.1667, 0.1639], ["C", 0.5, 0.5, 0.1639], ["C", 0.6667, 0.8333, 0.1639], ["C", 0.5, 1.0, 0.1639], ["C", 0.6667, 0.3333, 0.1639], ["C", 0.8333, 0.6667, 0.1639], ["C", 0.8333, 0.1667, 0.1639], ["Si", 1.0, 0.5, 0.2019], ["Si", 0.1667, 0.8333, 0.2019], ["Si", 0.0, 0.0, 0.2019], ["Si", 0.1667, 0.3333, 0.2019], ["Si", 0.3333, 0.6667, 0.2019], ["Si", 0.3333, 0.1667, 0.2019], ["Si", 0.5, 0.5, 0.2019], ["Si", 0.6667, 0.8333, 0.2019], ["Si", 0.5, 1.0, 0.2019], ["Si", 0.6667, 0.3333, 0.2019], ["Si", 0.8333, 0.6667, 0.2019], ["Si", 0.8333, 0.1667, 0.2019], ["C", 0.1667, 0.6667, 0.2145], ["C", 0.3333, 0.0, 0.2145], ["C", 0.1667, 0.1667, 0.2145], ["C", 0.3333, 0.5, 0.2145], ["C", 0.5, 0.8333, 0.2145], ["C", 0.5, 0.3333, 0.2145], ["C", 0.6667, 0.6667, 0.2145], ["C", 0.8333, 0.0, 0.2145], ["C", 0.6667, 0.1667, 0.2145], ["C", 0.8333, 0.5, 0.2145], ["C", 0.0, 0.8333, 0.2145], ["C", 0.0, 0.3333, 0.2145], ["H", 0.1667, 0.6667, 0.236], ["H", 0.3333, 0.0, 0.236], ["H", 0.1667, 0.1667, 0.236], ["H", 0.3333, 0.5, 0.236], ["H", 0.5, 0.8333, 0.236], ["H", 0.5, 0.3333, 0.236], ["H", 0.6667, 0.6667, 0.236], ["H", 0.8333, 0.0, 0.236], ["H", 0.6667, 0.1667, 0.236], ["H", 0.8333, 0.5, 0.236], ["H", 0.0, 0.8333, 0.236], ["H", 0.0, 0.3333, 0.236], ["O", 0.8082, 0.1662, 0.5801], ["O", 0.3446, 0.2554, 0.7831], ["O", 0.7535, 0.2304, 0.6653], ["O", 0.1844, 0.3336, 0.5813], ["O", 0.0622, 0.9996, 0.7968], ["O", 0.5958, 0.6513, 0.9167], ["Si", 0.3231, 0.3254, 0.5938], ["Nb", 0.1428, 0.1718, 0.9397], ["O", 0.3523, 0.7206, 0.7316], ["Si", 0.6538, 0.1535, 0.5915], ["O", 0.5872, 0.352, 0.6418], ["O", 0.0254, 0.0215, 0.967], ["Nb", 0.2001, 0.6913, 0.9364], ["O", 0.6564, 0.1093, 0.6218], ["O", 0.321, 0.6698, 0.9673], ["O", 0.1653, 0.3391, 0.6672], ["O", 0.6468, 0.4568, 0.7446], ["Nb", 0.2473, 0.1196, 0.8123], ["O", 0.185, 0.546, 0.7792], ["Si", 0.3045, 0.8431, 0.8233], ["O", 0.3267, 0.1853, 0.5812], ["O", 0.1377, 0.2053, 0.7483], ["O", 0.5023, 0.6916, 0.8331], ["Nb", 0.35, 0.0336, 0.9412], ["O", 0.2332, 0.21, 0.839], ["Si", 0.806, 0.5626, 0.7571], ["O", 0.2811, 0.3362, 0.9169], ["O", 0.723, 0.8938, 0.807], ["O", 0.6848, 0.8765, 0.5832], ["O", 0.0346, 0.7255, 0.9326], ["Nb", 0.5635, 0.1737, 0.6509], ["O", 0.9843, 0.1244, 0.9205], ["O", 0.9922, 0.6325, 0.6194], ["O", 0.3821, 0.0573, 0.6298], ["O", 0.3247, 0.1571, 0.9684], ["O", 0.0972, 0.5903, 0.9015], ["O", 0.35, 0.5443, 0.8749], ["O", 0.8212, 0.8731, 0.6288], ["O", 0.9286, 0.161, 0.6346], ["O", 0.1417, 0.7554, 0.8093], ["Si", 0.3422, 0.6103, 0.8465], ["Nb", 0.8453, 0.0178, 0.6079], ["O", 0.4927, 0.4966, 0.9675], ["O", 0.6864, 0.3223, 0.9678], ["O", 0.882, 0.0336, 0.7647], ["O", 0.7981, 0.1598, 0.9683], ["O", 0.834, 0.6903, 0.5845], ["Nb", 0.8649, 0.8753, 0.7866], ["O", 0.0231, 0.4544, 0.64], ["O", 0.8743, 0.7509, 0.8142], ["O", 0.6257, 0.7979, 0.9665], ["O", 0.9861, 0.0282, 0.5827], ["O", 0.2859, 0.5396, 0.6296], ["Nb", 0.9467, 0.6217, 0.8177], ["Si", 0.3105, 0.2834, 0.7525], ["O", 0.9733, 0.3886, 0.6987], ["O", 0.6624, 0.3048, 0.5822], ["Si", 0.3012, 0.4201, 0.6471], ["Si", 0.2472, 0.4437, 0.899], ["O", 0.509, 0.0188, 0.5791], ["Nb", 0.351, 0.6105, 0.7566], ["O", 0.5276, 0.1699, 0.9304], ["O", 0.215, 0.0542, 0.9222], ["O", 0.518, 0.7069, 0.7789], ["O", 0.4636, 0.5014, 0.66], ["O", 0.4954, 0.1633, 0.6858], ["O", 0.909, 0.6153, 0.8564], ["Nb", 0.9127, 0.5284, 0.889], ["O", 0.4449, 0.8677, 0.8059], ["O", 0.808, 0.0581, 0.8721], ["O", 0.3048, 0.3063, 0.6255], ["O", 0.9158, 0.5316, 0.7385], ["O", 0.323, 0.0018, 0.828], ["O", 0.6342, 0.4615, 0.6904], ["O", 0.8406, 0.3462, 0.8787], ["O", 0.2942, 0.5729, 0.9234], ["O", 0.9481, 0.3016, 0.7484], ["O", 0.825, 0.5209, 0.7878], ["Nb", 0.1679, 0.5989, 0.6114], ["O", 0.3692, 0.4511, 0.7444], ["O", 0.3373, 0.8599, 0.9225], ["O", 0.47, 0.4707, 0.5828], ["O", 0.1996, 0.8752, 0.5837], ["O", 0.2351, 0.4798, 0.8269], ["Si", 0.8954, 0.3781, 0.7268], ["O", 0.3871, 0.2215, 0.7322], ["Si", 0.6701, 0.1772, 0.9505], ["Si", 0.549, 0.7947, 0.8069], ["O", 0.9876, 0.4615, 0.8188], ["O", 0.9932, 0.5327, 0.9655], ["O", 0.2198, 0.8517, 0.9678], ["O", 0.7498, 0.1749, 0.9226], ["O", 0.0853, 0.3473, 0.8882], ["Si", 0.6103, 0.4929, 0.6594], ["O", 0.0888, 0.9044, 0.6273], ["O", 0.8361, 0.7307, 0.7602], ["O", 0.8169, 0.6471, 0.9679], ["O", 0.2931, 0.7358, 0.8482], ["O", 0.26, 0.7844, 0.6267], ["Si", 0.2407, 0.9197, 0.6162], ["O", 0.7565, 0.6249, 0.6478], ["O", 0.165, 0.3176, 0.967], ["O", 0.0271, 0.5002, 0.5823], ["O", 0.8013, 0.4986, 0.9219], ["O", 0.7179, 0.2698, 0.7239], ["Nb", 0.572, 0.3124, 0.7158], ["Si", 0.8961, 0.5935, 0.9473], ["Nb", 0.4928, 0.6359, 0.9438], ["O", 0.0514, 0.2733, 0.7934], ["Nb", 0.9005, 0.732, 0.6208], ["O", 0.5212, 0.0325, 0.9681], ["Si", 0.0016, 0.2031, 0.7633], ["Nb", 0.8836, 0.1931, 0.8952], ["O", 0.3116, 0.6641, 0.5823], ["Si", 0.1092, 0.436, 0.8048], ["Nb", 0.9649, 0.3095, 0.6625]]}, "structure_after_r2scan": {"lattice_angstrom": [[9.228, 5.328, 0.0], [-9.228, 5.328, 0.0], [0.0, 0.0, 49.883]], "sites_fractional": [["Si", 0.0045, 0.5012, 0.5502], ["Si", 0.1728, 0.8413, 0.5512], ["Si", 0.9979, 0.0047, 0.5496], ["Si", 0.1679, 0.3338, 0.5486], ["Si", 0.3294, 0.666, 0.55], ["Si", 0.3331, 0.1679, 0.5481], ["Si", 0.4969, 0.4982, 0.5499], ["Si", 0.6662, 0.8389, 0.5505], ["Si", 0.4985, 0.0, 0.5466], ["Si", 0.6663, 0.3311, 0.5492], ["Si", 0.8341, 0.6698, 0.5517], ["Si", 0.8319, 0.1672, 0.5467], ["C", 0.1661, 0.6713, 0.5373], ["C", 0.333, 0.0024, 0.5361], ["C", 0.1654, 0.1665, 0.5361], ["C", 0.3333, 0.5018, 0.5366], ["C", 0.4977, 0.8315, 0.5369], ["C", 0.502, 0.3348, 0.5366], ["C", 0.6658, 0.6682, 0.539], ["C", 0.8324, 0.0007, 0.5359], ["C", 0.6666, 0.1679, 0.5348], ["C", 0.8345, 0.5017, 0.5388], ["C", 0.0015, 0.8366, 0.5389], ["C", 0.001, 0.3337, 0.5367], ["Si", 0.1664, 0.6678, 0.4994], ["Si", 0.3326, 0.0, 0.4986], ["Si", 0.166, 0.1662, 0.4987], ["Si", 0.3335, 0.5005, 0.499], ["Si", 0.4994, 0.8321, 0.499], ["Si", 0.5006, 0.3336, 0.4989], ["Si", 0.6663, 0.6667, 0.4999], ["Si", 0.8331, 0.9997, 0.4986], ["Si", 0.6666, 0.167, 0.4979], ["Si", 0.8336, 0.5005, 0.4998], ["Si", 0.0004, 0.8337, 0.4998], ["Si", 0.0006, 0.3334, 0.4988], ["C", 0.1667, 0.5, 0.4864], ["C", 0.3333, 0.8333, 0.4864], ["C", 0.1667, 1.0, 0.4864], ["C", 0.3333, 0.3333, 0.4864], ["C", 0.5, 0.6667, 0.4864], ["C", 0.5, 0.1667, 0.4864], ["C", 0.6667, 0.5, 0.4864], ["C", 0.8333, 0.8333, 0.4864], ["C", 0.6667, 1.0, 0.4864], ["C", 0.8333, 0.3333, 0.4864], ["C", 0.0, 0.6667, 0.4864], ["C", 0.0, 0.1667, 0.4864], ["Si", 0.1667, 0.5, 0.4484], ["Si", 0.3333, 0.8333, 0.4484], ["Si", 0.1667, 1.0, 0.4484], ["Si", 0.3333, 0.3333, 0.4484], ["Si", 0.5, 0.6667, 0.4484], ["Si", 0.5, 0.1667, 0.4484], ["Si", 0.6667, 0.5, 0.4484], ["Si", 0.8333, 0.8333, 0.4484], ["Si", 0.6667, 1.0, 0.4484], ["Si", 0.8333, 0.3333, 0.4484], ["Si", 0.0, 0.6667, 0.4484], ["Si", 0.0, 0.1667, 0.4484], ["C", 0.1667, 0.6667, 0.4358], ["C", 0.3333, 0.0, 0.4358], ["C", 0.1667, 0.1667, 0.4358], ["C", 0.3333, 0.5, 0.4358], ["C", 0.5, 0.8333, 0.4358], ["C", 0.5, 0.3333, 0.4358], ["C", 0.6667, 0.6667, 0.4358], ["C", 0.8333, 0.0, 0.4358], ["C", 0.6667, 0.1667, 0.4358], ["C", 0.8333, 0.5, 0.4358], ["C", 0.0, 0.8333, 0.4358], ["C", 0.0, 0.3333, 0.4358], ["Si", 0.1667, 0.6667, 0.3979], ["Si", 0.3333, 0.0, 0.3979], ["Si", 0.1667, 0.1667, 0.3979], ["Si", 0.3333, 0.5, 0.3979], ["Si", 0.5, 0.8333, 0.3979], ["Si", 0.5, 0.3333, 0.3979], ["Si", 0.6667, 0.6667, 0.3979], ["Si", 0.8333, 0.0, 0.3979], ["Si", 0.6667, 0.1667, 0.3979], ["Si", 0.8333, 0.5, 0.3979], ["Si", 0.0, 0.8333, 0.3979], ["Si", 0.0, 0.3333, 0.3979], ["C", 1.0, 0.5, 0.3854], ["C", 0.1667, 0.8333, 0.3854], ["C", 0.0, 0.0, 0.3854], ["C", 0.1667, 0.3333, 0.3854], ["C", 0.3333, 0.6667, 0.3854], ["C", 0.3333, 0.1667, 0.3854], ["C", 0.5, 0.5, 0.3854], ["C", 0.6667, 0.8333, 0.3854], ["C", 0.5, 1.0, 0.3854], ["C", 0.6667, 0.3333, 0.3854], ["C", 0.8333, 0.6667, 0.3854], ["C", 0.8333, 0.1667, 0.3854], ["Si", 1.0, 0.5, 0.3475], ["Si", 0.1667, 0.8333, 0.3475], ["Si", 0.0, 0.0, 0.3475], ["Si", 0.1667, 0.3333, 0.3475], ["Si", 0.3333, 0.6667, 0.3475], ["Si", 0.3333, 0.1667, 0.3475], ["Si", 0.5, 0.5, 0.3475], ["Si", 0.6667, 0.8333, 0.3475], ["Si", 0.5, 1.0, 0.3475], ["Si", 0.6667, 0.3333, 0.3475], ["Si", 0.8333, 0.6667, 0.3475], ["Si", 0.8333, 0.1667, 0.3475], ["C", 0.1667, 0.6667, 0.3348], ["C", 0.3333, 0.0, 0.3348], ["C", 0.1667, 0.1667, 0.3348], ["C", 0.3333, 0.5, 0.3348], ["C", 0.5, 0.8333, 0.3348], ["C", 0.5, 0.3333, 0.3348], ["C", 0.6667, 0.6667, 0.3348], ["C", 0.8333, 0.0, 0.3348], ["C", 0.6667, 0.1667, 0.3348], ["C", 0.8333, 0.5, 0.3348], ["C", 0.0, 0.8333, 0.3348], ["C", 0.0, 0.3333, 0.3348], ["H", 0.1667, 0.6667, 0.3134], ["H", 0.3333, 0.0, 0.3134], ["H", 0.1667, 0.1667, 0.3134], ["H", 0.3333, 0.5, 0.3134], ["H", 0.5, 0.8333, 0.3134], ["H", 0.5, 0.3333, 0.3134], ["H", 0.6667, 0.6667, 0.3134], ["H", 0.8333, 0.0, 0.3134], ["H", 0.6667, 0.1667, 0.3134], ["H", 0.8333, 0.5, 0.3134], ["H", 0.0, 0.8333, 0.3134], ["H", 0.0, 0.3333, 0.3134], ["Si", 0.9976, 0.5021, 0.9995], ["Si", 0.1748, 0.8358, 0.9999], ["Si", 0.0023, 0.0002, 0.9996], ["Si", 0.1652, 0.329, 0.9994], ["Si", 0.3305, 0.6663, 0.0004], ["Si", 0.3315, 0.165, 0.001], ["Si", 0.4993, 0.4972, 0.0003], ["Si", 0.6614, 0.8288, 0.9991], ["Si", 0.504, 0.0034, 0.0013], ["Si", 0.6688, 0.3293, 0.0002], ["Si", 0.8314, 0.6645, 0.0006], ["Si", 0.8283, 0.1641, 0.9999], ["C", 0.1648, 0.6652, 0.0126], ["C", 0.336, 0.0013, 0.0133], ["C", 0.1664, 0.1661, 0.0135], ["C", 0.3322, 0.499, 0.012], ["C", 0.4983, 0.8329, 0.0124], ["C", 0.5012, 0.3318, 0.012], ["C", 0.6659, 0.6656, 0.0125], ["C", 0.8317, 0.9968, 0.0112], ["C", 0.6669, 0.1661, 0.0144], ["C", 0.8322, 0.4988, 0.0128], ["C", 0.0023, 0.8319, 0.0114], ["C", 0.999, 0.3341, 0.011], ["Si", 0.166, 0.6662, 0.0505], ["Si", 0.3337, 0.0002, 0.0508], ["Si", 0.1665, 0.1666, 0.0507], ["Si", 0.3328, 0.4996, 0.0502], ["Si", 0.4998, 0.8333, 0.0504], ["Si", 0.5003, 0.3329, 0.0503], ["Si", 0.6665, 0.6667, 0.0504], ["Si", 0.8327, 0.9991, 0.0498], ["Si", 0.6665, 0.1665, 0.0511], ["Si", 0.8331, 0.4993, 0.0505], ["Si", 0.0007, 0.8332, 0.05], ["Si", 0.9998, 0.3337, 0.0498], ["C", 0.1667, 0.5, 0.063], ["C", 0.3333, 0.8333, 0.063], ["C", 0.1667, 1.0, 0.063], ["C", 0.3333, 0.3333, 0.063], ["C", 0.5, 0.6667, 0.063], ["C", 0.5, 0.1667, 0.063], ["C", 0.6667, 0.5, 0.063], ["C", 0.8333, 0.8333, 0.063], ["C", 0.6667, 1.0, 0.063], ["C", 0.8333, 0.3333, 0.063], ["C", 0.0, 0.6667, 0.063], ["C", 0.0, 0.1667, 0.063], ["Si", 0.1667, 0.5, 0.1009], ["Si", 0.3333, 0.8333, 0.1009], ["Si", 0.1667, 1.0, 0.1009], ["Si", 0.3333, 0.3333, 0.1009], ["Si", 0.5, 0.6667, 0.1009], ["Si", 0.5, 0.1667, 0.1009], ["Si", 0.6667, 0.5, 0.1009], ["Si", 0.8333, 0.8333, 0.1009], ["Si", 0.6667, 1.0, 0.1009], ["Si", 0.8333, 0.3333, 0.1009], ["Si", 0.0, 0.6667, 0.1009], ["Si", 0.0, 0.1667, 0.1009], ["C", 0.1667, 0.6667, 0.1136], ["C", 0.3333, 0.0, 0.1136], ["C", 0.1667, 0.1667, 0.1136], ["C", 0.3333, 0.5, 0.1136], ["C", 0.5, 0.8333, 0.1136], ["C", 0.5, 0.3333, 0.1136], ["C", 0.6667, 0.6667, 0.1136], ["C", 0.8333, 0.0, 0.1136], ["C", 0.6667, 0.1667, 0.1136], ["C", 0.8333, 0.5, 0.1136], ["C", 0.0, 0.8333, 0.1136], ["C", 0.0, 0.3333, 0.1136], ["Si", 0.1667, 0.6667, 0.1514], ["Si", 0.3333, 0.0, 0.1514], ["Si", 0.1667, 0.1667, 0.1514], ["Si", 0.3333, 0.5, 0.1514], ["Si", 0.5, 0.8333, 0.1514], ["Si", 0.5, 0.3333, 0.1514], ["Si", 0.6667, 0.6667, 0.1514], ["Si", 0.8333, 0.0, 0.1514], ["Si", 0.6667, 0.1667, 0.1514], ["Si", 0.8333, 0.5, 0.1514], ["Si", 0.0, 0.8333, 0.1514], ["Si", 0.0, 0.3333, 0.1514], ["C", 1.0, 0.5, 0.1639], ["C", 0.1667, 0.8333, 0.1639], ["C", 0.0, 0.0, 0.1639], ["C", 0.1667, 0.3333, 0.1639], ["C", 0.3333, 0.6667, 0.1639], ["C", 0.3333, 0.1667, 0.1639], ["C", 0.5, 0.5, 0.1639], ["C", 0.6667, 0.8333, 0.1639], ["C", 0.5, 1.0, 0.1639], ["C", 0.6667, 0.3333, 0.1639], ["C", 0.8333, 0.6667, 0.1639], ["C", 0.8333, 0.1667, 0.1639], ["Si", 1.0, 0.5, 0.2019], ["Si", 0.1667, 0.8333, 0.2019], ["Si", 0.0, 0.0, 0.2019], ["Si", 0.1667, 0.3333, 0.2019], ["Si", 0.3333, 0.6667, 0.2019], ["Si", 0.3333, 0.1667, 0.2019], ["Si", 0.5, 0.5, 0.2019], ["Si", 0.6667, 0.8333, 0.2019], ["Si", 0.5, 1.0, 0.2019], ["Si", 0.6667, 0.3333, 0.2019], ["Si", 0.8333, 0.6667, 0.2019], ["Si", 0.8333, 0.1667, 0.2019], ["C", 0.1667, 0.6667, 0.2145], ["C", 0.3333, 0.0, 0.2145], ["C", 0.1667, 0.1667, 0.2145], ["C", 0.3333, 0.5, 0.2145], ["C", 0.5, 0.8333, 0.2145], ["C", 0.5, 0.3333, 0.2145], ["C", 0.6667, 0.6667, 0.2145], ["C", 0.8333, 0.0, 0.2145], ["C", 0.6667, 0.1667, 0.2145], ["C", 0.8333, 0.5, 0.2145], ["C", 0.0, 0.8333, 0.2145], ["C", 0.0, 0.3333, 0.2145], ["H", 0.1667, 0.6667, 0.236], ["H", 0.3333, 0.0, 0.236], ["H", 0.1667, 0.1667, 0.236], ["H", 0.3333, 0.5, 0.236], ["H", 0.5, 0.8333, 0.236], ["H", 0.5, 0.3333, 0.236], ["H", 0.6667, 0.6667, 0.236], ["H", 0.8333, 0.0, 0.236], ["H", 0.6667, 0.1667, 0.236], ["H", 0.8333, 0.5, 0.236], ["H", 0.0, 0.8333, 0.236], ["H", 0.0, 0.3333, 0.236], ["O", 0.8085, 0.1601, 0.5801], ["O", 0.348, 0.222, 0.7852], ["O", 0.7518, 0.2128, 0.6653], ["O", 0.1863, 0.3298, 0.5814], ["O", 0.0668, 0.9678, 0.7962], ["O", 0.5983, 0.6543, 0.9169], ["Si", 0.3254, 0.3211, 0.5936], ["Nb", 0.141, 0.1614, 0.9408], ["O", 0.3554, 0.6756, 0.7304], ["Si", 0.6555, 0.1498, 0.5916], ["O", 0.5867, 0.3342, 0.6429], ["O", 0.0221, 0.0117, 0.9675], ["Nb", 0.2013, 0.6833, 0.9365], ["O", 0.6564, 0.0992, 0.6214], ["O", 0.3224, 0.6662, 0.9671], ["O", 0.1663, 0.3232, 0.6667], ["O", 0.6509, 0.4244, 0.7458], ["Nb", 0.2465, 0.0832, 0.8135], ["O", 0.1924, 0.5126, 0.7793], ["Si", 0.3094, 0.8122, 0.8233], ["O", 0.3276, 0.1812, 0.5809], ["O", 0.1433, 0.173, 0.7493], ["O", 0.5048, 0.6574, 0.8325], ["Nb", 0.348, 0.0264, 0.9413], ["O", 0.2238, 0.1694, 0.84], ["Si", 0.8104, 0.5304, 0.7581], ["O", 0.2814, 0.3231, 0.9179], ["O", 0.7295, 0.8654, 0.8077], ["O", 0.6803, 0.8684, 0.5827], ["O", 0.0347, 0.7166, 0.931], ["Nb", 0.5632, 0.1548, 0.6515], ["O", 0.9821, 0.115, 0.9215], ["O", 0.9881, 0.6135, 0.62], ["O", 0.3793, 0.0424, 0.6299], ["O", 0.3215, 0.152, 0.9681], ["O", 0.1015, 0.5787, 0.9019], ["O", 0.3538, 0.5178, 0.8753], ["O", 0.814, 0.8528, 0.6274], ["O", 0.924, 0.1393, 0.6351], ["O", 0.1484, 0.7265, 0.8085], ["Si", 0.3459, 0.5781, 0.8464], ["Nb", 0.8382, 0.0003, 0.6074], ["O", 0.4973, 0.4963, 0.9673], ["O", 0.6858, 0.3179, 0.9677], ["O", 0.8844, 0.0002, 0.7643], ["O", 0.7996, 0.1591, 0.9682], ["O", 0.8361, 0.6799, 0.5847], ["Nb", 0.8679, 0.8427, 0.7865], ["O", 0.0216, 0.4324, 0.6391], ["O", 0.8794, 0.7209, 0.8135], ["O", 0.6303, 0.8005, 0.9666], ["O", 0.9834, 0.0203, 0.5826], ["O", 0.2882, 0.5291, 0.6299], ["Nb", 0.9543, 0.5925, 0.818], ["Si", 0.3154, 0.2475, 0.7543], ["O", 0.9757, 0.3665, 0.6985], ["O", 0.6647, 0.3011, 0.5822], ["Si", 0.3041, 0.4091, 0.6473], ["Si", 0.2487, 0.431, 0.9003], ["O", 0.5105, 0.0165, 0.579], ["Nb", 0.3591, 0.5765, 0.7569], ["O", 0.5248, 0.1651, 0.9304], ["O", 0.2095, 0.0411, 0.9223], ["O", 0.5287, 0.6831, 0.7784], ["O", 0.4647, 0.4863, 0.6609], ["O", 0.4936, 0.1397, 0.6865], ["O", 0.9193, 0.5979, 0.856], ["Nb", 0.917, 0.5225, 0.8904], ["O", 0.4507, 0.8382, 0.806], ["O", 0.8138, 0.0517, 0.8722], ["O", 0.3095, 0.2986, 0.6252], ["O", 0.92, 0.4995, 0.7395], ["O", 0.3269, 0.9695, 0.8291], ["O", 0.6297, 0.4362, 0.692], ["O", 0.8434, 0.3396, 0.8805], ["O", 0.2981, 0.5657, 0.9234], ["O", 0.9512, 0.2657, 0.7472], ["O", 0.8287, 0.4888, 0.7887], ["Nb", 0.167, 0.5848, 0.6114], ["O", 0.3772, 0.4159, 0.7461], ["O", 0.3381, 0.8519, 0.9226], ["O", 0.471, 0.4669, 0.5826], ["O", 0.2002, 0.8686, 0.5838], ["O", 0.2399, 0.445, 0.8271], ["Si", 0.8979, 0.3472, 0.7269], ["O", 0.3907, 0.184, 0.7343], ["Si", 0.6681, 0.1712, 0.9506], ["Si", 0.5556, 0.7658, 0.807], ["O", 0.9954, 0.4338, 0.8191], ["O", 0.9959, 0.5311, 0.9654], ["O", 0.2167, 0.8464, 0.9676], ["O", 0.7382, 0.1528, 0.9225], ["O", 0.0855, 0.3378, 0.8897], ["Si", 0.6098, 0.4737, 0.6611], ["O", 0.0831, 0.8868, 0.6275], ["O", 0.8433, 0.6994, 0.76], ["O", 0.8224, 0.6486, 0.9677], ["O", 0.2959, 0.7027, 0.8477], ["O", 0.2557, 0.7694, 0.6267], ["Si", 0.2373, 0.9058, 0.6165], ["O", 0.7553, 0.6083, 0.6494], ["O", 0.1623, 0.3113, 0.967], ["O", 0.027, 0.4924, 0.5821], ["O", 0.8011, 0.4896, 0.9227], ["O", 0.7208, 0.2404, 0.7234], ["Nb", 0.5729, 0.2825, 0.7167], ["Si", 0.8981, 0.5904, 0.9474], ["Nb", 0.4977, 0.6379, 0.9444], ["O", 0.0493, 0.2405, 0.7935], ["Nb", 0.8966, 0.7132, 0.6215], ["O", 0.5203, 0.0266, 0.968], ["Si", 0.0044, 0.17, 0.7634], ["Nb", 0.8825, 0.1825, 0.8962], ["O", 0.3114, 0.6571, 0.5824], ["Si", 0.1143, 0.4039, 0.805], ["Nb", 0.9655, 0.2894, 0.6621]]}, "definitions": "The barrier for holes is the channel's valence edge less the insulator's, and that for electrons is the insulator's conduction edge less the channel's. By our own rule, the glass's valence edge passes over one filled level for every 20 anions, which in oxides usually puts it 0.2 to 0.7 eV under the highest, and with nitrogen can put it further. Its conduction edge passes over up to as many empty levels that are spread over fewer than ten atoms.", "run_times": ["r²SCAN and HSE06 on the channel's crystal (8 atoms): 8 s on 16 vCPUs (Intel Xeon).", "melt, quench and vibrations of the glass with PET-MAD, 6 runs (104 atoms): 958 to 1,610 s each on 4 vCPUs (AMD EPYC, Intel Xeon).", "r²SCAN relaxation of the glass in the DFT code, 6 runs (104 atoms): 196 to 941 s each on 16 vCPUs (AMD EPYC, Intel Xeon).", "levels of the glass in the DFT code, once with HSE06 and twice with dielectric-dependent PBE0, 6 runs (104 atoms): 243 to 630 s each on 16 vCPUs (AMD EPYC, Intel Xeon).", "melt and quench of the insulator on the channel with PET-MAD, 10 runs (284 atoms): 735 to 2,336 s each on 16 vCPUs (AMD EPYC, Intel Xeon).", "r²SCAN relaxation of the stack in the DFT code, 10 runs (380 atoms): 230 to 624 s each on 16 vCPUs (AMD EPYC, Intel Xeon)."]}